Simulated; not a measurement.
{"formula": "Eu2VO4", "space_group": "C2/m", "property": "magnetic ordering temperature, exchange couplings and magnons", "method": {"name": "r²SCAN+U (U = 5.4 eV on Eu and 1 eV on V) linear response, with a classical Monte Carlo", "program": "The DFT code and UppASD 6.0.2"}, "notes": ["These values belong to the calculated collinear order, which may well not be the real one, and another order would have others.", "The spins are turned slightly, with all the electrons free to relax, and the energy is mapped on E = −Σ J e·e over pairs of unit vectors, so a positive J favours parallel spins.", "The Curie–Weiss temperature is much rougher than an ordering temperature, and can have the wrong sign where couplings compete.", "A coupling's neighbours are the number of such pairs that an atom of its first site has, on average.", "The remaining notes are on the crystal's structure and ground state.", "r²SCAN can make the volume of a compound of divalent Eu 5% too small.", "r²SCAN+U can choose the wrong magnetic order, or give one to a crystal that really has none.", "With a U, an order of the d orbitals can distort a crystal far more than it really does."], "caution": "Some of these results are doubtful; see the notes after them.", "structure": {"cell": {"a": 13.006, "b": 3.769, "c": 3.855, "beta": 106.98}, "sites": [["Eu", "4i", 0.3555, 0, 0.3544], ["V", "2a", 0, 0, 0], ["O", "2b", 0, 0.5, 0], ["O", "2c", 0, 0, 0.5], ["O", "4i", 0.1677, 0, 0.1689]], "relaxed_in": "r²SCAN+U (U = 1 eV on V)", "starting_structure": "a measured one from the Crystallography Open Database"}, "values": {"curie_temperature_K": 248, "mean_field_temperature_K": 515, "curie_weiss_temperature_K": 74, "model_keeps_the_order": true, "magnon_bandwidth_meV": 380, "spin_wave_stiffness_meV_Å2": 48, "exchange_stiffness_pJ_per_m": 3.2, "mean_spins_with_what_they_induce_μB": {"Eu": 6.77, "V": 1.46}, "chief_couplings": [{"pair": "Eu–V", "distance_Å": 3.24, "neighbours": 4, "J_meV": 1.1}, {"pair": "Eu–V", "distance_Å": 4.42, "neighbours": 1, "J_meV": 3.6}, {"pair": "Eu–Eu", "distance_Å": 3.6, "neighbours": 1, "J_meV": 0.37}, {"pair": "Eu–Eu", "distance_Å": 3.76, "neighbours": 4, "J_meV": 2.1}, {"pair": "Eu–Eu", "distance_Å": 3.76, "neighbours": 2, "J_meV": 0.7}, {"pair": "Eu–Eu", "distance_Å": 3.86, "neighbours": 2, "J_meV": 0.32}, {"pair": "V–V", "distance_Å": 3.77, "neighbours": 2, "J_meV": 43.8}, {"pair": "V–V", "distance_Å": 3.86, "neighbours": 2, "J_meV": 21.8}, {"pair": "V–V", "distance_Å": 5.39, "neighbours": 4, "J_meV": 1.0}]}, "ground_state": {"method": "r²SCAN+U", "program": "dft", "energy_above_hull_meV_per_atom": 0, "magnetic_order": "ferromagnetic", "kind_of_order_is_decided_in_this_method": false}, "notes_on_the_results": {"notes": ["An oxide or a halide without a gap is often a false metal, whose couplings can be far from the real crystal's.", "Europium's couplings are weak, so they can be sensitive to the PAW data, to the U, and to the orbitals on which that acts, which here are orthogonalised pseudo-atomic ones.", "In this calculation it is a metal.", "All of one atom's couplings add up to: Eu +21.3, V +149 meV. The model fades them out between 12 and 24 Å, and each sum is of the faded ones, though the chief couplings are given whole.", "In the model this order is stable against every small turn, so no spiral, canting or other order lies lower.", "Near its ordering temperature its more weakly coupled spins have lost most of their order, which loosens the ties among the rest. So that temperature is from a second Monte Carlo, on a larger sample that is shaped for the stiffness left there. It is only an estimate, and may be the temperature at which the order spreads across one of that sample's layers.", "The magnons are from linear spin-wave theory without anisotropy. Their stiffness is the geometric mean of three principal values that run from 27 to 93 meV Å². The higher magnons would be broadened by the electrons' spin flips.", "The response is on a k-mesh of 525 points, with a smearing of 0.1 eV. The DFT code warned that another state, with a gap, may lie lower.", "A metal's distant couplings converge slowly. In our test on 142 metals of up to 16 atoms, by the force theorem, a k-mesh 1.5 times as fine, with the couplings faded out by 36 Å, changed the mean-field temperature by a median 1%. It changed those stiffnesses and magnon speeds that we would give as values by a median 3%, and one in ten by over 14%, and it reversed the order's stability against small turns in 9 of the metals.", "The remaining notes are on the crystal's structure and ground state.", "The crystal's structure is within 0.1 Å of space group I4/mmm.", "The crystal's relaxation began in space group I4/mmm with 7 atoms in the primitive cell, and didn't keep that symmetry.", "Learned potentials relaxed some other structures of this formula and put them higher, and DFT didn't calculate them, so one may still be lower.", "The lowest calculated mixture of competing phases rests on the fitted energy of V, with which that metal's compounds are usually off by 0.1 eV for each of its atoms, and seldom by over 0.3. Alloys and other metal-rich compounds of V are left out in r²SCAN+U, and one of them might lower the mixture.", "The magnetic order is undecided, since an order that lay near or below parallel spins in rougher runs has no final run on this structure.", "Relaxing the crystal in its magnetic order failed or led to another order, so its structure is not its own minimum.", "r²SCAN puts europium's filled 4f states too high, which often closes a gap, and then makes its magnetic order unreliable. In that functional the crystal's electrons nearly fill whole bands, so the real one may well be a semiconductor."]}, "run_times": {"this_property": ["r²SCAN+U single point (14 atoms, 96 k-points, spin-polarised, light settings): 61 s on 4 vCPUs (AMD EPYC).", "r²SCAN+U single point with exchange couplings (14 atoms, 525 k-points, spin-polarised): 19 min on 16 vCPUs (Intel Xeon).", "UppASD, classical Heisenberg Monte Carlo temperature scan with the model's ground state and spin waves (6 spins and 5,810 couplings per cell, supercells of some thousands of spins): 4.9 min on 2 vCPUs (Intel Xeon).", "UppASD, classical Heisenberg Monte Carlo temperature scan on a larger sample (a supercell of some tens of thousands of spins): 35 min on 4 vCPUs (AMD EPYC).", "Together these used 7.5 vCPU-hours."]}}